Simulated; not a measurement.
{"formula": "Sr2ZnBiSb", "space_group": "Cmc2_1", "property": "Raman spectrum", "method": {"name": "harmonic modes at Γ, from force constants by displacements in r²SCAN+rVV10, and Born charges and Raman tensors by perturbation theory in r²SCAN, with Placzek's formula for a powder's areas at 532 nm and 300 K, off resonance", "program": "The DFT code, with our own scripts for the modes, their symmetries and their areas", "known_error": "In our tests on 40 insulators, half of 110 measured Raman lines were met within 1.4%, and nine in ten within 7%."}, "notes": ["Strongest means of largest area. Widths aren't calculated, and a narrow line may stand taller.", "Only a few kinds of bond are examined in naming a mode's motion, so it may also stretch others.", "Polar modes are given at their transverse frequencies, with only the Raman area that is scattered within about 15 cm⁻¹ of those. Their longitudinal and oblique waves scatter at other frequencies, and are left out of the lines, the total and the shares.", "The vibrations are calculated without spin–orbit coupling, which can shift them with such heavy atoms.", "Stability away from Γ wasn't calculated.", "The remaining notes are on the crystal's structure and ground state.", "The ground state's two gaps alone don't show whether spin–orbit coupling has inverted the bands.", "Without spin–orbit coupling, the gap in r²SCAN+rVV10 of a compound of Pb, Bi or Po can be far wider than the real one, as it is in PbTe and Bi₂Te₃.", "With spin–orbit coupling a gap in r²SCAN+rVV10 is usually too narrow, unless the bands are inverted, so it needn't be nearer the real one than the gap without."], "caution": "Some of these results are doubtful; see the notes after them.", "structure": {"cell": {"a": 4.716, "b": 17.783, "c": 7.715}, "sites": [["Sr", "4a", 0, 0.0222, 0], ["Sr", "4a", 0, 0.2033, 0.3019], ["Zn", "4a", 0, 0.4126, 0.151], ["Bi", "4a", 0, 0.1661, 0.7372], ["Sb", "4a", 0, 0.4344, 0.7861]], "relaxed_in": "r²SCAN+rVV10", "starting_structure": "a calculated one from the Open Quantum Materials Database"}, "values": {"lines_allowed_by_symmetry": 27, "strongest_line_cm-1": null, "strongest_line_percent_of_area": null, "strongest_line_efficiency_1e-9_per_cm_per_sr": null, "total_efficiency_1e-9_per_cm_per_sr": null, "lines": [{"frequency_cm-1": 49, "symmetry": "B2", "area_percent_of_strongest": null, "kinetic_energy_and_motion": "Bi 73%, Sr 22%"}, {"frequency_cm-1": 51, "symmetry": "A2", "area_percent_of_strongest": null, "kinetic_energy_and_motion": "Bi 68%, Sr 18%"}, {"frequency_cm-1": 52, "symmetry": "A1", "area_percent_of_strongest": null, "kinetic_energy_and_motion": "Zn 36%, Bi 36%"}, {"frequency_cm-1": 60, "symmetry": "A1", "area_percent_of_strongest": null, "kinetic_energy_and_motion": "Bi 38%, Sb 30%, Sr 25%"}, {"frequency_cm-1": 67, "symmetry": "A1", "area_percent_of_strongest": null, "kinetic_energy_and_motion": "Sr 80%, Bi 15%"}, {"frequency_cm-1": 74, "symmetry": "B1", "area_percent_of_strongest": null, "kinetic_energy_and_motion": "Bi 37%, Sr 33%, Sb 30%"}, {"frequency_cm-1": 78, "symmetry": "B2", "area_percent_of_strongest": null, "kinetic_energy_and_motion": "Zn 51%, Sr 27%"}, {"frequency_cm-1": 85, "symmetry": "A1", "area_percent_of_strongest": null, "kinetic_energy_and_motion": "Zn 47%, Sr 28%"}, {"frequency_cm-1": 88, "symmetry": "B2", "area_percent_of_strongest": null, "kinetic_energy_and_motion": "Sr 37%, Zn 29%, Bi 23%"}, {"frequency_cm-1": 88, "symmetry": "A2", "area_percent_of_strongest": null, "kinetic_energy_and_motion": "Sr 61%, Sb 21%"}, {"frequency_cm-1": 93, "symmetry": "B1", "area_percent_of_strongest": null, "kinetic_energy_and_motion": "Sr 75%"}, {"frequency_cm-1": 100, "symmetry": "A1", "area_percent_of_strongest": null, "kinetic_energy_and_motion": "Sb 48%, Sr 26%, Bi 21%"}, {"frequency_cm-1": 101, "symmetry": "B2", "area_percent_of_strongest": null, "kinetic_energy_and_motion": "Sb 40%, Sr 30%, Bi 27%"}, {"frequency_cm-1": 111, "symmetry": "A1", "area_percent_of_strongest": null, "kinetic_energy_and_motion": "Sr 53%, Bi 24%, Zn 20%"}, {"frequency_cm-1": 114, "symmetry": "A2", "area_percent_of_strongest": null, "kinetic_energy_and_motion": "Sr 85%"}, {"frequency_cm-1": 118, "symmetry": "B2", "area_percent_of_strongest": null, "kinetic_energy_and_motion": "Sr 67%, Sb 19%"}, {"frequency_cm-1": 121, "symmetry": "A2", "area_percent_of_strongest": null, "kinetic_energy_and_motion": "Sb 76%, Sr 19%"}, {"frequency_cm-1": 122, "symmetry": "B2", "area_percent_of_strongest": null, "kinetic_energy_and_motion": "Sb 66%, Sr 20%"}, {"frequency_cm-1": 125, "symmetry": "A1", "area_percent_of_strongest": null, "kinetic_energy_and_motion": "Sr 61%, Sb 34%"}, {"frequency_cm-1": 139, "symmetry": "A1", "area_percent_of_strongest": null, "kinetic_energy_and_motion": "Sr 57%, Sb 33%"}, {"frequency_cm-1": 139, "symmetry": "B2", "area_percent_of_strongest": null, "kinetic_energy_and_motion": "Zn 81%; stretches Zn–Sb and Zn–Bi"}, {"frequency_cm-1": 140, "symmetry": "B1", "area_percent_of_strongest": null, "kinetic_energy_and_motion": "Zn 52%, Sb 20%; stretches Zn–Bi"}, {"frequency_cm-1": 140, "symmetry": "B2", "area_percent_of_strongest": null, "kinetic_energy_and_motion": "Sr 72%, Sb 17%"}, {"frequency_cm-1": 147, "symmetry": "A2", "area_percent_of_strongest": null, "kinetic_energy_and_motion": "Zn 69%, Sr 17%; stretches Zn–Bi"}, {"frequency_cm-1": 151, "symmetry": "A1", "area_percent_of_strongest": null, "kinetic_energy_and_motion": "Zn 59%, Sr 24%"}, {"frequency_cm-1": 155, "symmetry": "B1", "area_percent_of_strongest": null, "kinetic_energy_and_motion": "Sr 49%, Sb 27%, Zn 21%"}, {"frequency_cm-1": 166, "symmetry": "B2", "area_percent_of_strongest": null, "kinetic_energy_and_motion": "Sr 86%"}], "optical_modes_by_where_symmetry_allows_them": {"Raman": "5A2", "Raman and infrared": "9A1 + 4B1 + 9B2"}, "mean_electronic_permittivity": 11.78}, "ground_state": {"method": "r²SCAN+rVV10", "program": "dft", "energy_above_hull_meV_per_atom": 21, "magnetic_order": "none"}, "notes_on_the_results": {"notes": ["In r²SCAN+rVV10 the least direct gap is only 0.50 eV, under our limit of 0.7 eV, below which a response of third order depends strongly on the gap, and may not be converged. So the lines' areas are unsettled, and nothing that rests on them counts as a value.", "Its lines under 50 cm⁻¹ aren't counted among the strongest, in the shares or in the efficiencies. They lie close to the laser's own line, and their areas go nearly as the inverse square of an unsure frequency. As calculated, and in percent of the strongest line above 50 cm⁻¹, the area is 2 at 49 cm⁻¹.", "By the unsettled areas, the line of largest area above 50 cm⁻¹, at 67 cm⁻¹ and of symmetry A1, has an efficiency of 8036 × 10⁻⁹ per cm and steradian, and 29% of the area of all the transverse lines above 50 cm⁻¹. Together, they have 27639 × 10⁻⁹ per cm and steradian.", "In the vibration at 67 cm⁻¹, with the largest move of an atom taken as 0.1 Å, the first-order changes of length include +0.01 to +0.03 Å for Zn–Sb (2.84 to 2.91 Å long, and changing most at 2.84), −0.04 to +0.12 Å for Sr–Bi (3.26 to 3.82 Å long, and changing most at 3.42) and −0.02 to +0.01 Å for Sr–Sb (3.27 to 3.40 Å long, and changing most at 3.40).", "For the three strongest lines above 50 cm⁻¹ by the unsettled areas, the sites with at least 15% of the kinetic energy are: Sr2 (60%), Sr1 (19%) and Bi (15%) in the A1 line at 67 cm⁻¹; Sr1 (55%) and Sb (33%) in the A1 line at 139 cm⁻¹; Sb (48%), Sr2 (25%) and Bi (21%) in the A1 line at 100 cm⁻¹. An element's sites are numbered in the structure's order.", "With a least direct gap of only 0.50 eV in r²SCAN+rVV10, the Raman strengths are rough, and in our test a gap of 1.2 eV gave ZnO the wrong strongest line. They grow fast as a gap narrows, so any error in the gap shows in them, and a laser of 2.33 eV that is near the real gap, or above it, gives other strengths, by resonance."]}, "run_times": {"this_property": ["r²SCAN+rVV10 finite-difference Γ-point phonons with their ground state (10 atoms, 144 k-points): 1.7 min on 16 vCPUs (AMD EPYC).", "r²SCAN DFPT permittivity and Born charges with their ground state (10 atoms, 144 k-points, further k-points of its own for the field's response): 1.7 min on 16 vCPUs (AMD EPYC).", "r²SCAN DFPT Raman tensors and χ⁽²⁾ with their ground state (10 atoms, 75 k-points, 486-point k-mesh for the density and further k-points of its own for the field's response): 59 min on 16 vCPUs (Intel Xeon).", "Together these used 17 vCPU-hours."]}}